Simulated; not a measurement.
{"material": "Sm on In₂AsP(001)", "family": "semiconductors under one contact", "design": {"semiconductor": "In2AsP", "face": "(001)", "contact": "Sm"}, "name": "Sm on In₂AsP(001)", "semiconductor": "In2AsP", "semiconductor_face": "(001)", "contact": "Sm", "contact_structure": "double hcp", "contact_space_group": "P6_3/mmc", "spin": "none, so any magnetic order is left out", "terminating_element": null, "segregated_element": null, "method": "Periodic cells of alternating semiconductor and contact, each with two interfaces and its own orientation of the contact, which takes the strain. The learned potential PET-MAD chose each cell's endings and arrangement. Our DFT code then relaxed all but the semiconductor's middle in r²SCAN (PAW, 480 eV). A barrier joins r²SCAN's Fermi level to the bulk's HSE06 band edges through the electrostatic potential in that middle, with spin–orbit coupling in the valence edge. It and the interface energy are means of the cell's two interfaces. The interface energy is against the bulk semiconductor and the strained contact, whose strain energy is the learned potential's, at the chemical potentials given, which are in the middle of any range that is left free, and against the pure element for any added atoms. That with no reservoir has each cell at the potentials that favour it least, of those that the two crystals allow with the difference between the two mixed elements held as given. A relaxation has settled once its forces are under 0.12 eV/Å and the next step promises under 0.03 eV, or once they are under 0.35 eV/Å and two steps have gained under 0.03 eV.", "check_against_measurements": {"summary": "The calculated electron barriers were compared with 84 published values, for cleanly laid metals and a few silicides on 16 semiconductors, and their difference between two semiconductors under one contact was 0.42 eV off (root mean square), or 0.38 eV without two partly finished cases. Diamond, SiC, GaN and ZnO were then set aside, as their barriers had been 0.6 to 1.2 eV off in separate checks of changing the contact, and on the other eleven it was 0.30 eV off, against 0.58 eV for predicting none, with barriers that were 0.16 eV too low on average, and nearly 0.4 eV on ZnS, ZnTe and CdTe. The difference between two contacts on one III–V crystal was worse than predicting none, and so was that between two nitrides or other such compounds on Si or Ge. On Ge, counting a later comparison, six of the seven contacts that were calculated under 0.35 eV measure 0.49 to 0.60. The ordered alloys, InAs, GaSb, AlSb, AlP, BP, BAs, BeTe, CdSe, the polar faces of CdS, compound contacts on any of these but Si and Ge, hole barriers, interface energies and the effect of changing the face are unchecked.", "properties": {"electron barrier": {"bar": "missed, with an error in a change of 0.42 eV, against a bar of 0.40 and 1.50 for predicting no change, once two partly finished cases are counted", "least_change_taken_as_resolved": "0.45 eV"}}, "failed": {"a barrier's change between two contacts on one III–V crystal": "an error in a change of 0.22 eV, against a bar of 0.40 and 0.17 for predicting no change", "a barrier's change between two nitrides or other such compounds on Si or Ge": "an error in a change of 0.36 eV, against a bar of 0.40 and 0.26 for predicting no change"}}, "known_limit": "Where our DFT code holds a lanthanide's 4f shell in the core, it uses pslibrary's PAW files with an added f projector. That projector was set by agreement with VASP, so a repeat in VASP isn't wholly independent.", "notes": ["arsenic's chemical potential is against its layers as r²SCAN relaxed them, which lie much further apart than in grey arsenic", "the 4f electrons of Sm are held in the core, as for a trivalent atom", "every interface is clean and at 0 K; the search lets the outer 3 to 4 Å of each crystal mix, which for a reactive metal can take up most or all of the contact, as that may be only 11 Å thick", "the search is short and can miss the lowest arrangement, and the barriers have no image lowering or band bending", "the k-mesh is shifted to leave out the zone's centre, so states at a band's very edge aren't sampled; a negative barrier means that the Fermi level lies in the band, and its size is rough", "VASP supplied the band edges' small steps from the k-mesh to the true extrema, and the spin–orbit shift", "the learned potential was given Y in place of Sm", "the two mixed elements' chemical potentials differ as the energies of formation of InAs and InP do, or as nearly as the contact allows", "In₂AsP is an ordered crystal, which stands for the alloy with equal parts"], "caution": "Some of these results are doubtful; see the notes after them.", "electron_barrier_eV": -0.25, "hole_barrier_eV": 1.0, "hse06_band_gap_eV": 0.75, "interface_energy_J_per_m2": -3.53, "interface_energy_with_no_reservoir_J_per_m2": -3.14, "values_are": "means over the cells", "cells_without_a_result": 0, "barrier_standard_error_eV": 0.14, "barrier_standard_error_is": "from the 0.14 eV by which such a contact's cells usually scatter", "chemical_potentials_against_the_elements_eV": {"In": -0.37, "As": -0.39, "P": -0.37, "Sm": 0.0}, "cells": [{"contact_face": "(0001)", "contact_strains_percent": [-1.3, -5.0], "area_angstrom2": 54.1, "formula": "As17In27P17Sm23", "electron_barrier_eV": -0.25, "hole_barrier_eV": 1.0, "interface_energy_J_per_m2": -3.53, "rough_electron_barriers_at_the_semiconductors_upper_and_lower_faces_from_the_field_in_its_middle_eV": [-0.36, -0.14], "k_mesh": [6, 4, 1], "largest_force_eV_per_angstrom": 0.107, "relaxation_settled": true, "thickest_mixed_layer_angstrom": 6.2, "contact_atoms": 23, "contact_atoms_over_3.6_angstrom_from_the_semiconductors": 1, "structure_from_the_learned_potential": {"lattice_angstrom": [[4.247, 4.248, 0.0], [-8.495, 4.248, 0.0], [-0.223, -1.89, 42.218]], "species": ["P", "Sm", "Sm", "Sm", "Sm", "P", "Sm", "P", "As", "Sm", "Sm", "In", "Sm", "As", "Sm", "In", "In", "As", "As", "As", "In", "In", "In", "P", "P", "P", "In", "In", "In", "As", "As", "As", "In", "In", "In", "P", "P", "P", "In", "In", "In", "As", "As", "As", "In", "In", "In", "P", "P", "P", "In", "In", "In", "As", "As", "As", "In", "In", "In", "P", "P", "P", "In", "In", "In", "Sm", "Sm", "P", "Sm", "Sm", "As", "Sm", "As", "P", "Sm", "Sm", "Sm", "Sm", "As", "Sm", "Sm", "Sm", "Sm", "Sm"], "cartesian_positions_angstrom": [[-4.187, 7.826, -18.71], [-1.452, 4.195, -18.599], [-5.26, 3.698, -18.223], [1.07, 1.859, -17.852], [1.618, 5.285, -18.276], [-0.944, 5.802, -16.422], [-3.702, 7.657, -15.623], [-5.6, 5.394, -15.797], [-1.276, 1.593, -15.756], [-3.236, 3.694, -15.597], [0.77, 3.701, -15.087], [-1.308, 6.098, -13.771], [-4.956, 5.094, -12.873], [0.861, 1.98, -12.884], [-1.953, 2.127, -12.715], [-4.007, 7.954, -12.126], [0.048, 4.333, -11.746], [-2.429, 4.23, -10.716], [2.321, 4.389, -10.443], [-6.171, 4.144, -10.496], [-2.123, 6.314, -8.952], [-6.383, 6.313, -8.991], [-2.13, 2.265, -8.903], [-4.247, 2.124, -7.501], [-4.247, 6.372, -7.501], [0.0, 2.124, -7.501], [-4.247, 4.248, -6.048], [0.0, 0.0, -6.048], [0.0, 4.248, -6.048], [-6.371, 4.248, -4.501], [2.124, 4.248, -4.501], [-2.124, 4.248, -4.501], [-2.124, 6.372, -2.952], [-6.371, 6.372, -2.952], [-2.124, 2.124, -2.952], [-4.247, 2.124, -1.5], [-4.247, 6.372, -1.5], [0.0, 2.124, -1.5], [-4.247, 4.248, -0.047], [0.0, 0.0, -0.047], [0.0, 4.248, -0.047], [-6.371, 4.248, 1.5], [2.124, 4.248, 1.5], [-2.124, 4.248, 1.5], [-2.124, 6.372, 3.048], [-6.371, 6.372, 3.048], [-2.124, 2.124, 3.048], [-4.247, 2.124, 4.501], [-4.247, 6.372, 4.501], [0.0, 2.124, 4.501], [-4.247, 4.248, 5.954], [0.0, 0.0, 5.954], [0.0, 4.248, 5.954], [-6.371, 4.248, 7.501], [2.124, 4.248, 7.501], [-2.124, 4.248, 7.501], [-2.037, 6.374, 9.001], [-6.417, 6.36, 9.036], [-2.127, 2.141, 9.026], [-4.192, 6.322, 10.415], [-0.052, 2.038, 10.571], [0.025, 6.269, 10.665], [3.861, 4.02, 11.996], [-4.27, 4.339, 12.008], [0.711, 3.957, 12.186], [-1.991, 2.325, 12.778], [-1.863, 6.085, 12.854], [-6.571, 4.501, 13.229], [-4.292, 4.223, 15.168], [0.271, 4.165, 15.298], [-1.84, 2.03, 15.619], [-7.915, 4.369, 15.656], [-2.029, 6.01, 15.777], [-5.995, 6.738, 16.069], [-2.076, 3.699, 17.995], [-4.748, 5.846, 18.337], [2.245, 4.542, 18.105], [-1.032, 6.755, 18.308], [-7.578, 4.277, 18.89], [-5.778, 4.454, 21.428], [-2.608, 5.017, 21.158], [0.172, 2.479, 20.439], [-4.856, 7.803, 21.36], [-3.44, 1.532, 21.001]]}, "structure_relaxed_in_r2scan": {"lattice_angstrom": [[4.247, 4.248, 0.0], [-8.495, 4.248, 0.0], [-0.31, -1.843, 42.605]], "species": ["P", "Sm", "Sm", "Sm", "Sm", "P", "Sm", "P", "As", "Sm", "Sm", "In", "Sm", "As", "Sm", "In", "In", "As", "As", "As", "In", "In", "In", "P", "P", "P", "In", "In", "In", "As", "As", "As", "In", "In", "In", "P", "P", "P", "In", "In", "In", "As", "As", "As", "In", "In", "In", "P", "P", "P", "In", "In", "In", "As", "As", "As", "In", "In", "In", "P", "P", "P", "In", "In", "In", "Sm", "Sm", "P", "Sm", "Sm", "As", "Sm", "As", "P", "Sm", "Sm", "Sm", "Sm", "As", "Sm", "Sm", "Sm", "Sm", "Sm"], "cartesian_positions_angstrom": [[-4.548, 7.598, -18.864], [-1.314, 4.021, -18.76], [-4.693, 4.249, -18.411], [1.123, 1.666, -18.255], [1.631, 5.256, -18.403], [-0.955, 5.789, -16.566], [-3.544, 7.558, -15.831], [-5.63, 5.472, -15.856], [-1.255, 1.507, -15.829], [-3.301, 3.663, -15.694], [0.83, 3.599, -15.306], [-1.34, 5.943, -13.865], [-4.848, 5.007, -12.87], [0.936, 2.033, -12.916], [-1.883, 2.079, -12.833], [-3.98, 8.004, -12.181], [0.049, 4.362, -11.759], [-2.424, 4.228, -10.711], [2.331, 4.36, -10.445], [-6.184, 4.137, -10.472], [-2.122, 6.292, -8.959], [-6.383, 6.312, -8.996], [-2.127, 2.243, -8.931], [-4.247, 2.124, -7.501], [-4.247, 6.372, -7.501], [0.0, 2.124, -7.501], [-4.247, 4.248, -6.048], [0.0, 0.0, -6.048], [0.0, 4.248, -6.048], [-6.371, 4.248, -4.501], [2.124, 4.248, -4.501], [-2.124, 4.248, -4.501], [-2.124, 6.372, -2.952], [-6.371, 6.372, -2.952], [-2.124, 2.124, -2.952], [-4.247, 2.124, -1.5], [-4.247, 6.372, -1.5], [0.0, 2.124, -1.5], [-4.247, 4.248, -0.047], [0.0, 0.0, -0.047], [0.0, 4.248, -0.047], [-6.371, 4.248, 1.5], [2.124, 4.248, 1.5], [-2.124, 4.248, 1.5], [-2.124, 6.372, 3.048], [-6.371, 6.372, 3.048], [-2.124, 2.124, 3.048], [-4.247, 2.124, 4.501], [-4.247, 6.372, 4.501], [0.0, 2.124, 4.501], [-4.247, 4.248, 5.954], [0.0, 0.0, 5.954], [0.0, 4.248, 5.954], [-6.371, 4.248, 7.501], [2.124, 4.248, 7.501], [-2.124, 4.248, 7.501], [-2.201, 6.366, 8.998], [-6.404, 6.367, 9.121], [-2.063, 2.138, 9.028], [-4.229, 6.461, 10.549], [-0.048, 1.942, 10.606], [-0.016, 6.239, 10.524], [2.998, 3.091, 13.26], [-4.153, 4.244, 11.841], [0.23, 4.054, 12.072], [-1.998, 2.038, 12.621], [-2.239, 6.498, 12.632], [-6.381, 4.895, 13.15], [-4.281, 4.463, 15.136], [0.116, 4.314, 15.269], [-2.001, 2.204, 15.574], [-8.007, 4.58, 15.655], [-2.017, 6.301, 15.554], [-6.129, 6.854, 16.031], [-2.301, 3.716, 18.213], [-4.954, 5.943, 18.401], [2.024, 4.566, 18.182], [-1.262, 6.702, 18.259], [-7.729, 4.409, 18.831], [-5.964, 4.421, 21.389], [-2.728, 5.044, 21.762], [0.036, 2.528, 20.551], [-5.025, 7.734, 21.433], [-3.612, 1.613, 21.036]]}}], "notes_on_the_results": {"notes": ["in cell 1 the two interfaces together are rich in the semiconductor's anions, as the search could choose among a face's endings and add atoms; a real contact with fewer to draw on could have another barrier", "at electron barriers under 0.10 eV the Fermi level is inside r²SCAN's own conduction band, whose electrons may hold the barrier up", "in its cell the two crystals have mixed, so the interface isn't abrupt: the barrier there is that of the mixed layer found, and not of the contact's own crystal and face, and the interface energy includes the heat of that reaction, as far as this thin cell and short search let it go", "the search could add or remove atoms at the chemical potentials given, as if from a reservoir, and the interface energy includes what that gained; had the two crystals been their only source, with pure elements left over or the alloy's proportions shifted, the same cells would give −3.14 J/m², or less if those elements reacted in turn", "along (001) this ordered alloy is a stack of pure planes, and the search tried only three of each face's four endings, so which parent compound's layer meets the contact, and a surplus of up to a plane, may come from that limit or from only a slight preference"]}, "run_times": ["structure search with the learned potential PET-MAD (84 atoms): 1,061 s on 16 vCPUs (AMD EPYC).", "r²SCAN relaxation in our DFT code (84 atoms): 320 s on 16 vCPUs (AMD EPYC).", "r²SCAN single point in our DFT code (84 atoms): 463 s on 16 vCPUs (AMD EPYC)."]}